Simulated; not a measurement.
{"material": "amorphous SiO₂/largely crystalline HfO₂ with an oxide layer of 75% V and 25% Tc", "family": "dipole layers between amorphous silica and largely crystalline hafnia", "design": {"dopant": "Tc", "codopant": "V", "share": 75}, "added_cations_1e14_per_cm2": {"Tc": 1.81, "V": 5.44}, "method": "Learned potentials made this structure. NEP89 quenched the two films, and PET-MAD relaxed them, and then, with every mass set to 25 u, melted the middle of the stack at 5000 K, held it at 3200 K for 4.5 ps, cooled it to 1400 K in 9 ps and then to 100 K, and relaxed it. r²SCAN at 500 eV (PAW, Γ point, dipole correction) then relaxed it for up to 12 steps, towards 0.12 eV/Å. Atoms tagged 0 stayed where the potentials put them, and those tagged 2 moved as one body. The undoped stacks' and crystalline oxides' values were calculated beforehand in the DFT code, with the same PAW files. A threshold shift is the vacuum step of a blank, which is the same stack with a layer of HfO₂, less this stack's. In trials with Tc alone, no chain of bonds joined the silica to the hafnia in 8 of 11 cells. The shift of such a cell is that of two separate faces with the oxide between them, and not of a bonded gate stack.", "check_against_measurements": "This method missed its check: for six elements, differences between mean shifts were 0.32 V off, where 0.25 was allowed and predicting no change gives 0.44. That supports a large change's direction, and not its size. The other quantities are unchecked. No measured shift was compared for Tc. No measured shift was compared for V.", "limits": "There is no silicon channel, gate metal or fixed charge, and the layer was put at the interface by hand. The potentials have no explicit long-range electrostatics. PET-MAD's energies favour large dipoles more than r²SCAN's do, so it probably exaggerates differences between layers. The slab's free faces can set its gap. The melt's height is fixed by an assumed volume for each oxide, which the added thickness mostly repeats.", "note": "This is one small glass. Its step scatters from glass to glass by 0.6 to 1.2 V, depending on the layer, so only the mean of many is a prediction. A state's shares are as the DFT code divides it among the atoms, and another division would give other shares.", "zero_of_the_shifts": "The blank only adds HfO₂ to HfO₂, which should shift nothing, yet its vacuum step lies 0.26 ± 0.05 V from that of the stack with no layer, for an unknown cause. So the zero of these shifts is unsure by about that much, and those from the blank were mostly more negative than the measured ones. This layer's mean shift is negative from the blank and positive from the stack with no layer, so the calculation doesn't show which way it moves a threshold.", "left_out_of_the_mean_because": "the gap was under 0.2 eV", "r2SCAN": {"vacuum_step_hafnia_less_silica_eV": -3.836, "slab_gap_eV": 0.023, "highest_filled_state_shares": {"O": 0.94, "Si": 0.03, "Hf": 0.0, "V": 0.03, "Tc": 0.0}, "lowest_empty_state_shares": {"O": 0.45, "Si": 0.0, "Hf": 0.03, "V": 0.03, "Tc": 0.49}, "threshold_shift_V": 2.413, "largest_force_left_eV_per_angstrom": 0.087, "dopants": {"Tc": {"effective_coordination_number": 3.78, "oxygen_bond_angstrom": 1.717, "share_of_its_oxygens_on_Si": 0.0, "share_of_its_oxygens_on_Hf": 0.25}, "V": {"effective_coordination_number": 3.7, "oxygen_bond_angstrom": 1.706, "share_of_its_oxygens_on_Si": 0.33, "share_of_its_oxygens_on_Hf": 0.29}}, "Si_O_Si_bridges": 44, "oxygens_on_one_Si": 8, "O_O_bonds": 0}, "structure_from_the_learned_potentials": {"cell_angstrom": [10.5, 10.5, 31.0], "elements": "O O Si O O O O O O Si Si O Si Si Si O O O Si O O O Si O O O Si Si O O Si O O O Si O Si O O Si O O O O O Si O Si O Si Si O O Si Si Si O O O O O Si O O O O Si Si O O O O Hf Hf O Hf O O Hf O Hf O O Hf Hf O Hf O Hf O O O O O O Hf O O O O O Hf O Hf O O Hf Hf O O Hf O O O O O O O O O Hf O O O O Hf O O Hf Hf Hf O O Hf O Hf Hf O O O O O Hf O O O O O O O O O O V Tc O O O V O O O V O V Tc V O O O O O O V", "tags": "100001000111110101000100000111101001000111011101100111001001000100101010111212121111222121222211111122111121212122212122121122121111222222221122111111111111111111111111111111", "positions_angstrom": [[5.02, 4.57, 10.225], [2.27, 1.735, 8.54], [4.449, 5.534, 6.342], [8.019, 7.15, 5.349], [8.524, 3.012, 6.574], [9.378, 5.378, 10.367], [5.318, 6.712, 5.601], [0.569, 9.319, 8.79], [6.514, 10.289, 7.84], [2.07, 2.07, 10.119], [2.226, 9.877, 11.752], [5.645, 8.769, 9.751], [9.442, 2.049, 14.294], [1.953, 1.215, 13.976], [6.81, 8.898, 8.657], [3.518, 2.37, 10.86], [5.598, 1.404, 5.977], [8.314, 9.033, 9.289], [6.651, 0.181, 6.242], [6.735, 7.722, 7.547], [9.37, 0.597, 7.993], [3.085, 2.197, 13.407], [8.494, 4.187, 7.687], [1.124, 5.967, 8.465], [9.398, 8.479, 7.04], [2.342, 7.92, 7.318], [1.857, 1.486, 6.952], [0.388, 4.849, 9.681], [1.581, 0.684, 10.948], [3.465, 7.202, 17.996], [7.022, 2.656, 12.918], [7.057, 4.287, 8.387], [3.674, 6.384, 11.946], [2.818, 5.676, 6.248], [5.484, 4.293, 8.732], [9.369, 3.646, 14.663], [4.62, 2.615, 6.474], [8.17, 0.663, 5.805], [8.886, 5.684, 7.27], [4.053, 8.927, 9.946], [2.256, 1.112, 15.584], [6.413, 6.089, 11.71], [1.88, 10.378, 6.72], [3.808, 9.694, 11.366], [1.155, 3.412, 10.184], [2.388, 6.938, 11.055], [4.791, 5.529, 7.937], [7.948, 4.205, 15.253], [5.33, 7.439, 15.912], [1.972, 9.331, 7.953], [1.638, 6.504, 6.998], [6.82, 3.527, 14.303], [0.432, 1.725, 13.823], [4.933, 5.4, 11.628], [9.27, 1.555, 6.67], [6.573, 7.714, 5.927], [1.658, 8.34, 11.613], [0.367, 1.914, 6.393], [4.869, 4.063, 5.742], [7.526, 3.615, 11.702], [4.868, 2.918, 8.076], [9.285, 6.987, 6.388], [3.149, 9.836, 8.945], [1.125, 5.188, 16.32], [9.59, 3.572, 8.715], [6.321, 9.27, 5.455], [4.197, 2.641, 12.305], [9.541, 9.507, 8.296], [2.084, 10.246, 13.334], [3.066, 2.214, 6.155], [3.313, 7.49, 9.817], [0.346, 6.641, 5.997], [4.949, 4.228, 21.517], [8.414, 4.31, 21.504], [7.233, 1.282, 18.038], [3.181, 0.63, 24.113], [6.714, 0.421, 21.963], [8.43, 9.722, 23.634], [5.079, 9.638, 21.532], [6.679, 7.317, 25.648], [10.148, 1.793, 20.198], [7.93, 3.532, 16.773], [10.3, 5.604, 21.986], [6.785, 1.698, 20.119], [10.18, 5.878, 24.125], [3.176, 4.504, 25.598], [8.434, 3.213, 25.221], [4.974, 0.537, 20.105], [4.932, 8.465, 25.219], [6.795, 8.395, 21.621], [1.432, 6.994, 23.832], [4.929, 1.749, 23.828], [4.931, 6.996, 23.83], [3.178, 9.754, 25.581], [7.968, 8.325, 16.536], [8.409, 9.628, 21.523], [1.94, 9.021, 17.002], [1.268, 0.297, 20.055], [10.159, 0.381, 22.017], [9.989, 8.354, 21.454], [10.179, 7.316, 25.647], [3.181, 5.877, 24.125], [3.132, 0.03, 21.875], [1.508, 4.156, 21.507], [5.245, 3.008, 19.36], [6.614, 3.092, 21.657], [6.68, 5.88, 24.122], [3.004, 1.417, 20.204], [10.184, 2.064, 25.641], [2.762, 7.295, 15.233], [8.431, 8.468, 25.219], [6.624, 5.625, 21.971], [8.436, 4.472, 23.642], [1.435, 1.748, 23.823], [1.426, 9.72, 23.634], [8.403, 3.037, 19.943], [6.683, 9.76, 25.591], [4.6, 8.016, 20.484], [4.936, 9.721, 23.635], [10.185, 4.506, 25.599], [1.227, 9.533, 21.555], [3.181, 2.06, 25.648], [8.465, 5.934, 20.218], [8.073, 8.558, 19.429], [4.926, 4.47, 23.642], [4.93, 3.213, 25.223], [7.655, 5.767, 15.548], [6.681, 4.507, 25.593], [3.216, 6.611, 19.888], [6.572, 6.876, 20.266], [10.405, 6.732, 20.298], [3.187, 5.565, 21.905], [8.429, 6.997, 23.83], [10.182, 0.629, 24.115], [6.68, 2.067, 25.644], [1.431, 8.464, 25.219], [6.68, 0.631, 24.116], [3.183, 7.314, 25.651], [10.18, 9.758, 25.59], [8.432, 1.748, 23.828], [4.321, 9.847, 16.456], [3.363, 2.945, 21.577], [1.433, 3.213, 25.221], [1.431, 4.469, 23.639], [4.995, 5.531, 19.958], [9.83, 9.895, 17.726], [1.762, 7.919, 20.497], [10.17, 3.144, 21.732], [1.431, 5.456, 19.919], [5.648, 1.876, 12.533], [8.489, 0.507, 20.121], [5.433, 4.888, 16.89], [6.627, 6.816, 18.228], [4.671, 3.6, 17.771], [1.158, 6.372, 15.122], [10.09, 7.162, 18.235], [3.014, 1.052, 18.209], [10.361, 7.434, 15.352], [3.28, 8.264, 16.64], [9.932, 2.023, 18.137], [3.198, 4.099, 18.072], [8.98, 1.237, 15.662], [8.535, 1.954, 17.205], [8.299, 1.663, 13.205], [6.338, 6.391, 16.603], [8.966, 8.478, 17.88], [3.579, 0.878, 16.665], [1.075, 5.653, 13.617], [4.61, 4.169, 12.65], [1.315, 5.792, 10.823], [1.468, 2.769, 20.004], [4.669, 2.236, 16.576], [8.765, 5.656, 12.96], [8.089, 5.299, 11.583]]}, "structure_after_r2SCAN": {"cell_angstrom": [10.5, 10.5, 31.0], "elements": "O O Si O O O O O O Si Si O Si Si Si O O O Si O O O Si O O O Si Si O O Si O O O Si O Si O O Si O O O O O Si O Si O Si Si O O Si Si Si O O O O O Si O O O O Si Si O O O O Hf Hf O Hf O O Hf O Hf O O Hf Hf O Hf O Hf O O O O O O Hf O O O O O Hf O Hf O O Hf Hf O O Hf O O O O O O O O O Hf O O O O Hf O O Hf Hf Hf O O Hf O Hf Hf O O O O O Hf O O O O O O O O O O V Tc O O O V O O O V O V Tc V O O O O O O V", "tags": "100001000111110101000100000111101001000111011101100111001001000100101010111212121111222121222211111122111121212122212122121122121111222222221122111111111111111111111111111111", "positions_angstrom": [[5.056, 4.56, 10.241], [2.27, 1.735, 8.54], [4.449, 5.534, 6.342], [8.019, 7.15, 5.349], [8.524, 3.012, 6.574], [9.504, 5.301, 10.405], [5.318, 6.712, 5.601], [0.569, 9.319, 8.79], [6.514, 10.289, 7.84], [2.119, 2.078, 10.123], [2.293, 9.898, 11.764], [5.67, 8.773, 9.769], [9.563, 1.914, 14.38], [2.108, 1.159, 14.055], [6.81, 8.898, 8.657], [3.556, 2.359, 10.914], [5.598, 1.404, 5.977], [8.317, 9.031, 9.291], [6.651, 0.181, 6.242], [6.735, 7.722, 7.547], [9.37, 0.597, 7.993], [3.208, 2.18, 13.497], [8.494, 4.187, 7.687], [1.124, 5.967, 8.465], [9.398, 8.479, 7.04], [2.342, 7.92, 7.318], [1.857, 1.486, 6.952], [0.558, 4.94, 9.75], [1.623, 0.701, 10.979], [3.587, 6.981, 18.205], [7.129, 2.54, 13.002], [7.057, 4.287, 8.387], [3.812, 6.4, 11.985], [2.818, 5.676, 6.248], [5.484, 4.293, 8.732], [9.459, 3.508, 14.75], [4.62, 2.615, 6.474], [8.17, 0.663, 5.805], [8.886, 5.684, 7.27], [4.087, 8.961, 9.935], [2.47, 0.957, 15.661], [6.545, 5.992, 11.737], [1.88, 10.378, 6.72], [3.866, 9.738, 11.353], [1.234, 3.451, 10.169], [2.521, 6.973, 11.112], [4.791, 5.529, 7.937], [8.044, 3.998, 15.385], [5.418, 7.165, 16.172], [1.972, 9.331, 7.953], [1.638, 6.504, 6.998], [6.904, 3.349, 14.433], [0.576, 1.648, 13.958], [5.031, 5.367, 11.649], [9.27, 1.555, 6.67], [6.573, 7.714, 5.927], [1.759, 8.345, 11.676], [0.367, 1.914, 6.393], [4.869, 4.063, 5.742], [7.668, 3.534, 11.834], [4.868, 2.918, 8.076], [9.285, 6.987, 6.388], [3.149, 9.836, 8.945], [1.121, 4.976, 16.446], [9.59, 3.572, 8.715], [6.321, 9.27, 5.455], [4.283, 2.614, 12.338], [9.541, 9.507, 8.296], [2.214, 10.224, 13.36], [3.066, 2.214, 6.155], [3.376, 7.507, 9.838], [0.346, 6.641, 5.997], [5.172, 3.915, 21.695], [8.638, 4.004, 21.673], [7.445, 1.039, 18.196], [3.412, 0.284, 24.298], [6.939, 0.112, 22.142], [8.662, 9.376, 23.819], [5.305, 9.336, 21.714], [6.91, 6.971, 25.832], [10.375, 1.507, 20.322], [8.103, 3.298, 16.901], [10.537, 5.294, 22.169], [7.001, 1.41, 20.266], [10.411, 5.532, 24.309], [3.408, 4.157, 25.782], [8.665, 2.867, 25.405], [5.202, 0.222, 20.273], [5.163, 8.118, 25.403], [7.005, 8.082, 21.89], [1.663, 6.648, 24.016], [5.16, 1.402, 24.012], [5.162, 6.65, 24.014], [3.41, 9.408, 25.766], [8.03, 8.02, 16.76], [8.62, 9.323, 21.68], [2.061, 8.791, 17.174], [1.5, -0.002, 20.23], [10.378, 0.063, 22.204], [10.209, 8.067, 21.585], [10.41, 6.97, 25.832], [3.412, 5.531, 24.309], [3.363, -0.273, 22.061], [1.737, 3.849, 21.677], [5.425, 2.702, 19.54], [6.833, 2.778, 21.828], [6.911, 5.534, 24.306], [3.239, 1.116, 20.353], [10.416, 1.717, 25.825], [2.867, 7.026, 15.43], [8.662, 8.121, 25.404], [6.844, 5.302, 22.172], [8.667, 4.126, 23.826], [1.666, 1.401, 24.007], [1.657, 9.373, 23.818], [8.613, 2.766, 20.112], [6.914, 9.413, 25.775], [4.842, 7.719, 20.669], [5.167, 9.374, 23.82], [10.416, 4.16, 25.783], [1.449, 9.24, 21.729], [3.412, 1.714, 25.832], [8.688, 5.641, 20.432], [8.157, 8.298, 19.683], [5.157, 4.124, 23.826], [5.161, 2.867, 25.407], [7.765, 5.554, 15.698], [6.912, 4.16, 25.777], [3.453, 6.323, 20.066], [6.798, 6.598, 20.487], [10.64, 6.436, 20.463], [3.416, 5.244, 22.113], [8.66, 6.65, 24.015], [10.414, 0.282, 24.299], [6.912, 1.72, 25.828], [1.662, 8.117, 25.403], [6.912, 0.285, 24.3], [3.414, 6.968, 25.835], [10.411, 9.411, 25.774], [8.663, 1.401, 24.012], [4.433, 9.577, 16.571], [3.589, 2.631, 21.753], [1.664, 2.866, 25.405], [1.662, 4.122, 23.824], [5.215, 5.233, 20.162], [9.906, 9.682, 17.961], [2.006, 7.604, 20.736], [10.393, 2.834, 21.882], [1.676, 5.157, 20.103], [5.731, 1.834, 12.56], [8.716, 0.234, 20.302], [5.668, 4.599, 17.108], [6.792, 6.522, 18.458], [4.884, 3.294, 17.923], [1.244, 6.151, 15.245], [10.228, 6.962, 18.486], [3.19, 0.784, 18.352], [10.494, 7.272, 15.436], [3.398, 8.017, 16.816], [10.128, 1.815, 18.281], [3.407, 3.793, 18.198], [9.168, 1.088, 15.773], [8.73, 1.734, 17.341], [8.396, 1.532, 13.317], [6.502, 6.166, 16.816], [9.052, 8.254, 18.085], [3.733, 0.628, 16.785], [1.204, 5.438, 13.735], [4.702, 4.144, 12.68], [1.442, 5.833, 10.88], [1.703, 2.472, 20.175], [4.891, 1.927, 16.725], [8.875, 5.612, 13.01], [8.21, 5.215, 11.64]]}, "run_times": ["melt and quench of 2 cells with the learned potential PET-MAD, 64 runs (174 atoms): 2,580 to 5,944 s each on 4 vCPUs (AMD EPYC, Intel Xeon).", "r²SCAN relaxation, 127 runs (174 atoms): 127 to 1,290 s each on 16 vCPUs (AMD EPYC, Intel Xeon).", "HSE06 single point, 4 runs (174 atoms): 1,443 to 2,003 s each on 16 vCPUs (Intel Xeon)."]}